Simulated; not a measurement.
{"formula": "Fe2Ni8Rh", "space_group": "C2/m", "property": "magnetic ground state among collinear orders", "method": {"name": "r²SCAN", "program": "dft", "known_error": "On metals of V to Ni other than oxides and halides in our tests, it told rightly whether a magnet has a net moment or is an antiferromagnet in 82 of 96, made strong magnets' net moments 14% too large on average, and gave moments to 13 of 22 that have no magnetic order. Its competing phases and elements may have used any of our builds. Put on one zero, their energies agreed within 0.13 meV per atom in nine of ten, but about one magnetic run in fifty ended in another state."}, "notes": ["The moments are spins alone, and a site's is that within a sphere whose radius is about 0.4 of its atom's shortest bond.", "A label such as Ni1 counts that element's sites, in the structure's order.", "Moments that are too large can reverse the polarisation's sign, as they do in iron.", "r²SCAN puts the magnetic metals Cr, Fe and Co too low in energy beside many of their compounds, so one that has been made can seem unstable, most of all where that element is among its competing phases.", "In our tests r²SCAN made most magnetic metals' net moments too large, a few by over half. A weak moment can be several times too large, and even a large one may not be real."], "caution": "Some of these results are doubtful; see the notes after them.", "values": {"magnetic_order": "ferromagnetic", "kind_of_order_is_decided_in_this_method": true, "net_moment_μB_per_formula_unit": 12.57, "magnetisation_T": 1.2, "site_moments_μB": {"Fe": 3.15, "Ni1": 0.79, "Ni2": 0.78, "Ni3": 0.8, "Ni4": 0.81, "Rh": 0.7}, "spin_polarisation_at_fermi_level_percent": -68, "list_of_orders": [{"order": "parallel spins", "energy_meV_per_magnetic_atom": 0}, {"order": "spins opposed in none of the Fe–Fe pairs at 3.54 Å, half at 3.63 Å, half at 4.26 Å and none at 4.31 Å", "energy_meV_per_magnetic_atom": 45}, {"order": "spins opposed in none of the Fe–Fe pairs at 3.54 Å, all at 3.63 Å, none at 4.26 Å and none at 4.31 Å", "energy_meV_per_magnetic_atom": 47}, {"order": "spins opposed in none of the Fe–Fe pairs at 3.54 Å, all at 3.63 Å, none at 4.26 Å and all at 4.31 Å", "energy_meV_per_magnetic_atom": 62}, {"order": "spins opposed in all of the Fe–Fe pairs at 3.54 Å, none at 3.63 Å, half at 4.26 Å and half at 4.31 Å", "energy_meV_per_magnetic_atom": 89}]}, "structure": {"cell": {"a": 12.772, "b": 3.538, "c": 5.619, "beta": 105.41}, "sites": [["Fe", "4i", 0.3602, 0, 0.8133], ["Ni", "4i", 0.0912, 0, 0.4598], ["Ni", "4i", 0.1837, 0, 0.9048], ["Ni", "4i", 0.2723, 0, 0.3651], ["Ni", "4i", 0.4528, 0, 0.2782], ["Rh", "2a", 0, 0, 0]], "relaxed_in": "r²SCAN", "starting_structure": "a calculated one from the Alexandria database"}, "ground_state": {"method": "r²SCAN", "program": "dft", "energy_above_hull_meV_per_atom": 29}, "notes_on_the_results": {"notes": ["By their coarse meshes of k-points, the list's energies can be several meV off.", "The polarisation is averaged over about 0.1 eV, and is negative since it favours the minority spin.", "This is the lowest state found from 15 collinear starts. The list's distances and energies, per Fe or Ni atom, are from rougher runs with fewer k-points, on the structure relaxed from parallel spins. With the two compared states relaxed and with the full k-points, the best other state (spins opposed in none of the pairs at 3.54 Å, all at 3.63 Å, none at 4.26 Å and none at 4.31 Å) lies 46 meV per Fe or Ni atom higher. The list leaves out further states, from +64 up.", "The ground state leaves out spin–orbit coupling, which is strong on Rh, and can change or remove the moments, and with them the order and any gap."]}}